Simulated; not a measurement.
{"fragment": "CH3NC(CH2)N", "formula": "C3H5N2", "face": "θ-CuAl₂(101)", "about": "Part of a network of reactions for the thermal atomic layer deposition of CuAl2 on itself. The slab was cut from the crystal at rev-vdW-DF2's lattice (a = 6.044, c = 4.870 Å), and is 6.3 Å thick, with its lowest 42% of atoms held and Al and Cu outermost. In rev-vdW-DF2 its surface energy is 20% above that of the lowest face that was tried, (001), at chemical potentials midway between those of the film's equilibria with its two neighbouring solids. In rev-vdW-DF2's tests of this slab with Cl, CO and an adatom, a finer k-mesh than the energies' moved an energy of adsorption by up to 0.03 eV (2.5%), a wider cell (where the site was the same) by 0.01 eV (1.1%), and more held layers by 0.11 eV (10.4%), where the percentages are of those energies' mean size. By rev-vdW-DF2's static energies this ending would take up more Al even at the film's Al-poor limit, so a lone fragment here binds to a face that would probably be partly covered. The film is taken to be this form of the crystal, though it may grow in another, or be amorphous.", "method": "Plane-wave PAW DFT. rev-vdW-DF2 made the structures and vibrations, from starts that learned potentials proposed, and r²SCAN+rVV10, optB88-vdW and RPBE are single points on those structures. optB88-vdW is close kin to rev-vdW-DF2, so their agreement shows little, and RPBE has no dispersion, so it binds large fragments too weakly. A star marks what is adsorbed. Each fragment is alone in its cell on a clean face, where a film that grows is crowded and rough. Energies are electronic, with no zero-point energy unless they say so. The slab is Al48Cu24, with its lowest 30 atoms held, in a cell of 1.41 nm² by 22.5 Å, with a dipole correction. Its k-mesh is 2×2 shifted for structures and 3×3 shifted for energies, which are extrapolated from a Gaussian smearing of 0.2 eV. Each energy had a search for lower electronic states. rev-vdW-DF2's also tested for a magnet, and the other methods have spin only where it found one. Free molecules and solids were relaxed in rev-vdW-DF2 too, in cells and meshes of their own, and each method has one cutoff for them and the slab. Atoms count as bonded within 1.22 times the sum of their covalent radii plus 0.1 Å, and hollows of different stacking aren't told apart. Wavenumbers are with the slab held still, so by the reduced mass the stretch of a bond to one of its atoms is too low, by up to about half where that atom is much the lighter.", "search": "The learned potential PET-MAD relaxed 112 starts, which were made by docking it at random sites. It then tried 96 changes to the lowest. Another learned potential relaxed 144 more starts. DFT relaxed 5 of the proposed structures.", "known_errors": ["Against 9 binding energies of H, O and small molecules on Ru, Rh and Ir, derived from measurements, the mean absolute error was 0.33 eV (29% of the mean size) in rev-vdW-DF2, 0.49 (43%) in r²SCAN+rVV10, 0.33 (29%) in optB88-vdW and 0.29 (25%) in RPBE. In rev-vdW-DF2, all of them were too strong. RPBE's error is mostly that of NH₃ and two alkanes, which it binds too weakly or not at all. In rev-vdW-DF2, 7 differences between them of over 0.2 eV (0.61 on average) were 25% off, and 100% had the right sign. So rev-vdW-DF2 missed our pass mark (0.2 eV and 25%, with differences under 50% off and 85% right in sign). Trends between faces are barely tested. No measured case had a halogen, a precursor or a large ligand, or was on Mo or a compound.", "A random 75 early fragments were searched again, about three times as hard and from another seed. In rev-vdW-DF2 that found a state over 0.1 eV lower (3% of a mean formation energy) in 6 of them, by at most 0.8 eV. The larger ones among them had had about 50 to 65 starts on PET-MAD, where later ones have 112."], "first_starts_that_became_something_else_on_PET-MAD": {"cyclo[C(CH2)N(CH3)N]*": 3, "cyclo[C(NCH3)CH2N]*": 3, "CH3NCNCH2*": 1}, "formation_energy_eV": {"reaction": "3 CH4(g) + 2 NH3(g) → CH3NC(CH2)N* + 6.5 H2(g)", "rev-vdW-DF2": 2.64, "r²SCAN+rVV10": 3.1, "optB88-vdW": 2.42, "RPBE": 4.49, "range": "2.07 eV, 65% of their mean size (0.68 eV without RPBE)", "signs": "agree"}, "in_rev-vdW-DF2": {"bonded": "N to 3 Al; N to 1 Al and 1 Cu", "bonds_to_the_slab_Å": {"N5–Al(s)": [1.93, 1.98, 2.02], "N6–Al(s)": [1.94], "N6–Cu(s)": [2.14]}, "own_bonds_Å": {"C1–C4": 1.36, "C4–N5": 1.44, "C4–N6": 1.41, "N6–C7": 1.47}, "bader_charge_e": -2.38, "bader_charges_e": {"C1": -0.09, "C4": 0.61, "N5": -1.95, "N6": -1.33, "C7": 0.31}, "work_function_eV": {"clean": 4.6, "with_it": 4.26}, "d_band_centre_of_the_bonded_atoms_when_clean_eV": -3.3, "largest_move_of_a_slab_atom_Å": 0.59, "wavenumbers_cm-1": "82 136 139 237 267 290 333 369 436 572 597 657 676 748 866 938 1046 1103 1152 1203 1367 1404 1430 1455 1556 2906 2974 2996 3056 3163", "poses_and_their_eV_above_it_on_the_structures_mesh": [["C to 1 Al (×2); N to 3 Al; N to 1 Al", -0.01], ["N to 3 Al; N to 1 Al and 1 Cu", 0.0], ["C to 1 Al (×2); N to 3 Al; N to 1 Al", 0.05], ["C to 1 Al; N to 3 Al; N to 1 Al and 1 Cu", 0.06], ["C to 1 Cu; N to 3 Al; N to 1 Al", 0.07]], "structure_Å": "C1 0.00 0.00 2.35; H2 0.50 0.09 3.31; H3 -1.01 -0.42 2.35; C4 0.57 0.42 1.19; N5 -0.12 0.27 -0.06; N6 1.83 1.04 1.10; C7 2.53 1.26 2.38; H8 2.76 0.30 2.87; H9 1.93 1.88 3.07; H10 3.48 1.78 2.18; Al(s) 0.86 -0.04 -1.75; Al(s) -1.37 1.71 -0.39; Al(s) -1.20 -1.44 -0.08; Cu(s) 2.99 -0.11 -0.27; Al(s) 1.77 2.53 -0.14"}, "run_times": ["a search for a fragment's poses with the learned potential PET-MAD (82 atoms): 636 s on 16 vCPUs (AMD EPYC).", "relaxations with a learned potential, and not DFT (82 atoms): 32 s on one shared H100.", "rev-vdW-DF2 relaxation of a slab, 6 runs (72 to 82 atoms): 53 to 481 s each on 16 vCPUs (Intel Xeon).", "rev-vdW-DF2 single point on a slab, with a search for lower electronic states, 4 runs (72 to 82 atoms): 18 to 856 s each on 16 vCPUs (AMD EPYC, Intel Xeon).", "r²SCAN+rVV10 single point on a slab, with a search for lower electronic states, 2 runs (72 to 82 atoms): 145 to 152 s each on 16 vCPUs (AMD EPYC, Intel Xeon).", "optB88-vdW single point on a slab, with a search for lower electronic states, 2 runs (72 to 82 atoms): 28 to 40 s each on 16 vCPUs (AMD EPYC, Intel Xeon).", "RPBE single point on a slab, with a search for lower electronic states, 2 runs (72 to 82 atoms): 21 to 78 s each on 16 vCPUs (AMD EPYC, Intel Xeon).", "rev-vdW-DF2 force constants of an adsorbate by finite differences in the DFT code, 2 runs (82 atoms): 755 to 978 s each on 16 vCPUs (Intel Xeon)."]}